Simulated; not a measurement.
{"formula": "MgAg6Al", "space_group": "P-6m2", "property": "orbital make-up of the electronic states", "method": {"name": "r²SCAN, with Löwdin's projections of the states", "program": "our DFT code", "known_error": "In our tests on 61 crystals, our DFT code and VASP agreed within 0.05 eV on a centre and 1 point on a share nine times in ten, but another choice of orbitals often changes a share by 10 to 60% of itself, and typically moves a centre by 0.1 eV, or by 0.3 for an early metal's d and 0.7 for a metal's p."}, "notes": ["Our DFT code projects the states on free atoms' orbitals, made orthogonal by Löwdin's method, and our own script averages over energy, so counts and shares are approximate.", "A shell's centre is the mean energy of the middle 80% of its filled states, over all its element's atoms, and its marks are the means around their 10% and 90% points. Its count includes its share of the bonds, so a formally empty shell has one too.", "Energies are from the Fermi level, and states are counted down to −12 eV, or −17 for Al 3p. A shell may have gaps between its marks, so its centre is a mean and needn't be a level. Weight in a distant band can pull a mark far out, and the centre too.", "Densities of states are of both spins, and are converged to about 5%, except beside narrow peaks and in dips. Those at the Fermi level are averaged over about 0.1 eV, so beside a steep edge they take in its tail."], "caution": "Some of these results are doubtful; see the notes after them.", "structure": {"cell": {"a": 5.759, "c": 4.728}, "sites": [["Mg", "1a", 0, 0, 0], ["Ag", "3j", 0.498, 0.502, 0], ["Ag", "3k", 0.8332, 0.1668, 0.5], ["Al", "1d", "1/3", "2/3", 0.5]], "relaxed_in": "r²SCAN", "starting_structure": "a calculated one from the Open Quantum Materials Database"}, "values": {"filled_shells": {"Ag 4d": {"electrons_per_atom": 9.8, "centre_eV": -5.26, "lower_mark_eV": -6.5, "upper_mark_eV": -4.0}, "Al 3p": {"electrons_per_atom": 2.8, "centre_eV": -3.35, "lower_mark_eV": -6.6, "upper_mark_eV": -0.6}}, "states_at_the_fermi_level_per_eV_per_atom": 0.3, "mean_states_per_eV_per_atom_in_ranges_from_the_fermi_level": {"−1.5 to 0 eV": 0.28, "−0.3 to 0 eV": 0.26, "0 to 0.3 eV": 0.29, "0 to 1.5 eV": 0.27}, "shares_at_the_fermi_level_percent": {"Al 3p": 20, "Ag 4d": 11, "the rest": 69}, "states_at_the_fermi_level_per_eV_per_atom_of_its_element": {"Ag 4d": 0.043, "Al 3p": 0.49}}, "ground_state": {"method": "r²SCAN", "program": "our DFT code", "energy_above_hull_meV_per_atom": 21, "magnetic_order": "none"}, "notes_on_the_results": {"notes": ["Within 1.5 eV of the Fermi level the density of states, per eV and atom and averaged over about 0.1 eV, is highest (0.33) at −1.30 eV. Within 1.5 eV of the Fermi level it is lowest (0.19) at −0.35 eV.", "The rest of the states lies in shells that aren't named, such as most elements' outer s, or in no orbital, as between the atoms. At the Fermi level it is so large that the named shells are a poor description. Most metals' empty p shells aren't projected on, so their neighbours' counts and shares take in part of that weight."]}, "run_times": {"this_property": ["Our DFT code, r²SCAN single point with density of states (8 atoms, 392 k-points, 2,366-point k-mesh for the density of states): 54 s on 4 vCPUs (AMD EPYC)."]}}